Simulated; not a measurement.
{"formula": "BaAg6In6", "space_group": "Immm", "property": "plasma frequency and Fermi velocity", "method": {"name": "r²SCAN", "program": "The DFT code and BoltzTraP2 26.3.1", "known_error": "In our tests on 28 metals, its plasma frequencies missed the measured ones by 13% in the median and were mostly too high, most of all in the magnets Fe and FeSn, at 1.7 and 2.6 times the measured."}, "notes": ["BoltzTraP2 interpolated the bands from 2207 irreducible k-points. The sums over the Fermi surface are at 300 K, without spin–orbit coupling. The plasma frequency is Drude's, unscreened. All electrons are taken to have one mean free path λ, which isn't calculated. Correlations that make electrons heavier are left out."], "structure": {"cell": {"a": 5.756, "b": 9.925, "c": 10.02}, "sites": [["Ba", "2a", 0, 0, 0], ["Ag", "4h", 0, 0.2689, 0.5], ["Ag", "8k", 0.25, 0.25, 0.25], ["In", "4g", 0, 0.3491, 0], ["In", "4i", 0, 0, 0.3512], ["In", "4j", 0.5, 0, 0.2044]], "relaxed_in": "r²SCAN", "starting_structure": "a calculated one from the Alexandria database"}, "values": {"plasma_frequency_eV": 4.65, "rms_fermi_velocity_1e5_m_per_s": 7.72, "resistivity_times_mean_free_path_1e-16_ohm_m2": 18.9, "lowest_plasma_frequency_eV": 4.23, "highest_plasma_frequency_eV": 5.34, "resistivity_times_mean_free_path_along_best_axis_1e-16_ohm_m2": 15.0, "resistivity_times_mean_free_path_along_worst_axis_1e-16_ohm_m2": 23.6}, "ground_state": {"method": "r²SCAN", "program": "dft", "energy_above_hull_meV_per_atom": 18, "magnetic_order": "none"}, "notes_on_the_results": {"notes": ["The plasma frequency is 5.34 eV along a, 4.29 along c and 4.23 along b, with a root mean square of 4.65. On their own k-mesh, these sums have 0.31 states per eV and atom at the Fermi level.", "The resistivity times λ is 15.0 × 10⁻¹⁶ Ω m² along a, 20.3 along c and 23.6 along b, with a harmonic mean of 18.9."]}, "run_times": {"this_property": ["r²SCAN single point with band energies, 10 runs (13 atoms, 160 k-points): from 14 s (bands at 51 k-points) to 61 s (bands at 1,103 k-points) on 16 vCPUs (AMD EPYC), summing to 6.7 min.", "BoltzTraP2, band interpolation and Boltzmann transport, 5 runs (13 atoms): from 6 s (5 bands, 51 irreducible k-points) to 31 s (6 bands, 2,207 irreducible k-points) on 4 vCPUs (AMD EPYC), summing to 64 s.", "Together these used 1.9 vCPU-hours."]}}